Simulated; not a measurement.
{"material": "amorphous Si₇₀Ti₂₁Al₉ oxide", "nominal_atomic_percent": {"Al": 3.05, "O": 66.16, "Si": 23.69, "Ti": 7.11}, "how_its_cells_were_made": "The learned potential PET-MAD-S 1.6 cooled 6 melts of about 100 atoms (starting temperature 3700 to 4500 K) at 80 to 98 K/ps, with its pressure corrected to DFT's, to 45% of their starting temperature, and then to 300 K in a few ps. VASP, in r²SCAN+rVV10 without spin, then relaxed each glass's atoms and volume at 0 K. Springs kept the hot anions from pairing. So fast a quench leaves more disorder than a real glass has, and the composition may really crystallise or unmix.", "cell": "Number 5 of 6. One cell's values scatter about the glass's.", "atoms_in_the_cell": {"Al": 4, "O": 68, "Si": 24, "Ti": 7}, "structure": {"method": "A learned potential's quench, last relaxed in r²SCAN+rVV10 by our DFT code.", "cubic_cell_side_angstrom": 11.487, "positions_angstrom": {"Al": [[7.37, 8.43, 11.31], [10.1, 5.43, 3.24], [10.18, 1.41, 8.77], [7.39, 9.68, 2.92]], "O": [[2.25, 7.03, 0.14], [10.17, 6.41, 1.8], [10.39, 1.72, 4.65], [6.52, 0.28, 6.17], [7.18, 3.13, 4.96], [7.79, 6.88, 0.49], [8.41, 9.28, 10.28], [4.82, 2.23, 6.02], [7.39, 8.95, 5.61], [9.56, 2.91, 9.45], [3.55, 10.04, 2.2], [2.51, 5.21, 9.72], [7.65, 11.41, 2.71], [9.26, 4.69, 11.47], [2.65, 1.07, 10.12], [7.27, 0.4, 8.89], [11.28, 1.47, 2.21], [5.25, 11.33, 10.68], [7.4, 4.34, 9.78], [0.21, 6.46, 9.92], [9.17, 10.91, 5.42], [3.46, 8.22, 4.12], [4.84, 0.7, 3.74], [10.18, 6.11, 4.8], [3.29, 5.18, 4.85], [9.49, 5.66, 8.99], [10.18, 8.52, 5.83], [5.1, 7.05, 5.82], [5.74, 8.69, 10.73], [5.35, 5.12, 3.72], [3.68, 3.35, 11.19], [1.2, 10.56, 9.55], [8.28, 5.02, 2.52], [6.03, 2.65, 2.27], [1.47, 9.97, 4.43], [9.47, 1.21, 7.08], [5.59, 4.67, 6.35], [3.63, 3.05, 3.18], [4.51, 5.77, 11.32], [4.0, 1.2, 1.32], [7.54, 9.63, 1.14], [0.19, 1.04, 11.13], [8.39, 9.79, 7.71], [2.8, 0.41, 5.75], [5.87, 2.16, 10.14], [4.9, 4.29, 9.08], [8.8, 2.39, 2.71], [6.76, 2.87, 7.69], [8.82, 8.99, 3.58], [3.13, 5.41, 2.11], [5.8, 9.03, 3.42], [0.19, 11.48, 6.13], [10.88, 3.9, 3.22], [1.94, 9.7, 6.97], [4.2, 9.89, 8.8], [2.29, 7.75, 9.06], [9.94, 11.18, 9.24], [1.56, 8.25, 2.44], [10.31, 8.38, 8.84], [3.22, 9.6, 11.1], [4.67, 10.05, 5.92], [9.79, 11.17, 1.0], [11.24, 6.57, 7.22], [0.43, 1.51, 8.64], [4.4, 7.64, 1.66], [7.58, 0.69, 0.07], [0.9, 10.71, 1.28], [0.98, 7.42, 4.98]], "Si": [[3.56, 6.45, 0.95], [4.29, 8.75, 2.81], [1.79, 8.43, 4.04], [1.79, 6.62, 10.08], [1.09, 0.67, 9.82], [8.95, 9.27, 5.15], [4.66, 9.77, 10.35], [3.91, 4.67, 10.29], [4.64, 1.88, 2.66], [6.28, 3.45, 9.11], [9.33, 9.68, 9.06], [4.84, 5.57, 5.28], [9.03, 4.36, 9.9], [6.63, 0.67, 10.29], [8.84, 5.84, 1.08], [11.02, 7.12, 5.71], [8.2, 11.2, 1.21], [1.63, 10.8, 5.82], [6.12, 3.15, 6.21], [11.25, 0.37, 1.04], [10.38, 2.4, 3.18], [10.26, 0.61, 5.77], [10.63, 6.79, 8.72], [3.77, 4.63, 3.37]], "Ti": [[4.03, 1.61, 11.07], [2.15, 9.47, 1.16], [7.41, 3.42, 3.16], [7.88, 11.46, 7.21], [2.4, 9.5, 8.69], [5.62, 8.72, 5.4], [4.64, 0.48, 5.52]]}}, "density": {"method": "The volume that VASP's r²SCAN+rVV10 gave after the learned potential's quench.", "known_error": "It was 4% from the measured density (root mean square) in 45 oxide glasses and dense films.", "g_per_cm3": 2.42}, "thermal_conductivity": {"method": "Calculated by the harmonic theory of Allen and Feldman, in r²SCAN+rVV10 without spin, by our plane-wave PAW DFT code. That relaxed the cell's atoms again at its volume, to 0.003 eV/Å, and found its force constants by perturbation theory, at 500 eV and Γ. They were interpolated to 4×4×4 wavevectors, with the long-ranged forces of the Born charges. A mode's diffusivity sums its couplings to the others by the heat flux, and we gave that sum's delta function a Gaussian's standard deviation of 1.4 meV, which is four spacings of the lower half of the modes. The modes have Bose–Einstein statistics, and the structure is frozen at every temperature. Anharmonicity, the long free paths of sound waves, any electrons' heat and a film's interfaces are left out.", "known_error": "It usually reads low, and it failed its check on films. For about 55 bulk oxide glasses at room temperature, it gave a median 0.8 of the measured value, and 0.65 to 1.1 for eight in ten. About a quarter of those were measured as diffusivities, which we multiplied by our own heat capacities. For 19 oxide and nitride films the median was 0.8 too, but that range was 0.5 to 1.6, and it predicted the changes between one laboratory's films no better than assuming none. In–Zn and In–Ga–Zn oxides read 0.45 to 0.75, and no oxide of Hf or Zr could be checked. Other temperatures are nearly unchecked, and the cold values can be much lower still, as Si₃N₄'s was at 100 K.", "at_300_k_w_per_m_k": 0.905, "along_x_y_and_z_at_300_k_w_per_m_k": [0.87, 0.935, 0.911], "by_temperature_w_per_m_k": {"100 K": 0.471, "150 K": 0.641, "200 K": 0.758, "250 K": 0.842, "300 K": 0.905, "400 K": 0.993, "500 K": 1.05, "600 K": 1.08}}, "dielectric_response": {"method": "Perturbation theory in r²SCAN+rVV10 by our DFT code, on a shifted 2×2×2 mesh, with the ions' part from the harmonic modes at Γ. One soft mode can dominate that part in a cell.", "known_error": "These weren't themselves checked against measurements. In 356 oxide cells both constants were a median 2% above those of a method in VASP, whose static constant erred by about 25% against measured oxides. That one was 1.6 to 1.8 times too high for five of nine films with much La or Zr, and only 0.4 to 0.6 of the four highest measured constants, those of Nb₂O₅, SrTa₂O₆, LaLuO₃ and a bismuth borate.", "electronic_dielectric_constant": 2.52, "static_dielectric_constant": 5.52, "mean_born_charges_e": {"Al": 2.66, "O": -1.75, "Si": 3.38, "Ti": 3.86}}, "run_times": ["r²SCAN+rVV10 relaxation, perturbation theory with a field and Allen–Feldman sums in our DFT code (103 atoms): 483 s on 16 vCPUs (AMD EPYC)."]}